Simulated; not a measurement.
{"formula": "La6Ru2Pd", "space_group": "C2/m", "property": "relaxed structure and formation energy", "method": {"name": "r²SCAN", "program": "dft", "known_error": "On alloys and other crystals with few anions or none in our tests, it missed measured formation enthalpies by 0.05 eV per atom and volumes by 1.5% on average. Its competing phases and elements may have used any of our builds. Put on one zero, their energies agreed within 0.13 meV per atom in nine of ten, but about one magnetic run in fifty ended in another state."}, "notes": ["The hull is built from a list of measured and predicted phases of these elements, in the same method. Most of those were relaxed by a learned potential and then loosely by DFT, which in a few left the potential's cell as it was.", "In our tests the cohesive energies of 22 transition metals missed by 0.4 eV per atom on average, and a compound carries its elements' errors in proportion.", "The states at the Fermi level are averaged over about 0.1 eV.", "A label such as La1 counts that element's sites, in the structure's order.", "The formation energy is relative to double hcp La, hcp Ru and fcc Pd (ferromagnetic in r²SCAN, unlike the real metal; the moments lower that metal by about 10 meV per Pd atom).", "Our list of phases has no other structure of this formula, so none was compared."], "structure": {"cell": {"a": 12.039, "b": 4.336, "c": 11.413, "beta": 107.8}, "sites": [["La", "4i", 0.0082, 0, 0.2603], ["La", "4i", 0.325, 0, 0.9033], ["La", "4i", 0.3324, 0, 0.4166], ["Ru", "4i", 0.3281, 0, 0.6757], ["Pd", "2a", 0, 0, 0]], "relaxed_in": "r²SCAN", "before_relaxation": {"source": "a calculated one from the Alexandria database", "space_group": "C2/m", "cell": {"a": 12.287, "b": 4.292, "c": 11.504, "beta": 108.89}, "sites": [["La", "4i", 0.0082, 0, 0.2616], ["La", "4i", 0.3267, 0, 0.9053], ["La", "4i", 0.3309, 0, 0.4165], ["Ru", "4i", 0.3315, 0, 0.6724], ["Pd", "2a", 0, 0, 0]]}}, "values": {"formation_energy_eV_per_atom": -0.368, "energy_above_hull_meV_per_atom": 47, "cohesive_energy_eV_per_atom": 4.84, "band_gap_eV": 0.0, "states_at_fermi_level_per_eV_per_atom": 0.96, "unenhanced_sommerfeld_coefficient_mJ_per_K2_per_mol_of_atoms": 2.27, "density_g_per_cm3": 6.69, "volume_Å3_per_atom": 31.52, "magnetic_order": "none", "kind_of_order_is_decided_in_this_method": false, "dimensions_of_bonding": 3, "is_polar": false, "nearest_neighbours_Å": {"La–Ru": 2.61, "La–Pd": 2.94}, "neighbours": {"La1": "2 Ru at 2.87 Å, 1 Pd at 2.94 Å and 6 La at 3.76 to 3.87 Å", "La2": "1 Ru at 2.61 Å, 2 Pd at 2.99 Å and 5 La (2 at 3.81, 1 at 3.87 and 2 at 3.91 Å)", "La3": "3 Ru (2 at 2.88 and 1 at 2.97 Å) and 6 La at 3.76 to 3.90 Å", "Ru": "6 La at 2.61 to 2.97 Å [octahedron, uneven bonds, angles 81 to 99°]", "Pd": "6 La (2 at 2.94 and 4 at 2.99 Å) [octahedron, angles 80 to 100°]"}, "lowest_mixture_of_other_formulas": [{"formula": "La2Ru", "space_group": "Pnma", "share_of_atoms": 0.5, "formation_energy_eV_per_atom": -0.319, "structure_is_from": "OQMD"}, {"formula": "La4Ru", "space_group": "I4_1/amd", "share_of_atoms": 0.278, "formation_energy_eV_per_atom": -0.244, "structure_is_from": "Alexandria"}, {"formula": "LaPd", "space_group": "Cmcm", "share_of_atoms": 0.222, "formation_energy_eV_per_atom": -0.844, "structure_is_from": "the Materials Project"}], "energy_above_that_mixture_meV_per_atom": 47}, "notes_on_the_results": {"notes": ["DFT reaches this structure both by itself and after a learned potential has taken the relaxation's first steps. No distortion of lower symmetry was looked for, except any that an order of spins or orbitals brings, so the crystal may be unstable against one.", "No lower state came from starting with parallel or opposed spins.", "Without a learned potential's first steps, moments of up to 0.02 μB survive, but gain under 1 meV per atom."]}, "run_times": {"relaxation_and_ground_state": ["The learned potential PET-MAD, first guess at the structure, which DFT may not use (9 atoms): 15 s on 4 vCPUs (AMD EPYC).", "r²SCAN single point, 4 runs (9 atoms): from 13 s (135 k-points, light settings) to 52 s (36 k-points, spin-polarised) on 4 vCPUs (AMD EPYC), summing to 2.1 min.", "r²SCAN single point, 30 runs (9 atoms): from 16 s (135 k-points, spin-polarised, light settings) to 65 s (384 k-points, spin-polarised) on 16 vCPUs, summing to 14 min.", "r²SCAN relaxation, 4 runs (9 atoms): from 17 s (150 k-points, 5 steps) to 71 s (150 k-points, spin-polarised, 7 steps) on 16 vCPUs (AMD EPYC), summing to 2.4 min.", "r²SCAN single point with band energies (9 atoms, 180 k-points, bands at 236 k-points): 18 s on 16 vCPUs (AMD EPYC).", "Together these used 4.5 vCPU-hours."]}}